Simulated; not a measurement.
{"formula": "KI", "space_group": "Fm-3m", "property": "sound speeds, the Debye temperature, and rough estimates of the thermal conductivity", "method": {"name": "Christoffel's equation for sound, starting from the crystal as relaxed in BLYP", "program": "dft", "run_in": "BLYP", "by_quantity": ["Debye temperature, longitudinal speed of sound, transverse speed of sound: BLYP, from the elastic constants"], "in_general": "The elastic constants, from strained cells in the ground state's own method, give the speeds and the Debye temperature. Cahill's model gives the conductivity of a glass, and Slack's formula a rough one for the crystal, with no scattering calculated and the anharmonicity guessed from Poisson's ratio. In our test on 51 measured crystals, with r²SCAN's elastic constants, Slack's was typically off by a factor of 2.6, either way. The ground state's own program gives the stresses. Our own scripts fit the elastic constants to them, and apply the published formulas."}, "structure": {"cell": {"a": 7.331}, "sites": [["K", "4a", 0, 0, 0], ["I", "4b", 0.5, 0.5, 0.5]], "relaxed_in": "BLYP", "starting_structure": "a measured one from the Crystallography Open Database"}, "values": {"longitudinal_sound_speed_of_a_polycrystal_in_km/s": 2.41, "shear_sound_speed_of_a_polycrystal_in_km/s": 1.38, "Debye_mean_of_the_sound_speeds_in_km/s": 1.51, "highest_sound_speed_in_any_direction_in_km/s": 2.65, "lowest_sound_speed_in_any_direction_in_km/s": 1.2, "acoustic_impedance_of_a_polycrystal_in_MRayl": 6.7, "Debye_temperature_from_the_elastic_constants_in_K": 123, "least_lattice_thermal_conductivity_at_300_K_by_Cahill's_model_in_W/(m_K)": 0.21, "lattice_thermal_conductivity_at_300_K_by_Slack's_formula_in_W/(m_K)": 1.6}, "notes_on_the_results": {"notes": ["Sound, from the elastic constants by the DFT code's BLYP: in a polycrystal 2.41 km/s lengthwise and 1.38 in shear, from a bulk modulus of 9.2 GPa, a shear modulus of 5.3 GPa and a density of 2.80 g/cm³. Its acoustic impedance is 6.7 MRayl.", "The three waves' speeds in km/s are 2.65, 1.20 and 1.20 along a. Over all directions they range from 1.20 to 2.65.", "Debye temperature: 123 K, from a mean speed of 1.51 km/s, which is over the single crystal's directions and weights the slowest waves most.", "Cahill's model gives 0.21 W/(m K) at 300 K for the conductivity that its lattice would have as a glass, which is roughly the least that it could have.", "Slack's formula gives 1.6 W/(m K) at 300 K, for 2 atoms in the primitive cell and a Grüneisen parameter of 1.54, which is only guessed from Poisson's ratio, 0.26. No scattering of phonons was calculated."]}, "run_times": {"this_calculation": ["BLYP relaxation in a fixed cell for the elastic constants, 2 runs (2 atoms, 6×6×6 k-mesh, 1 step): 6 s each on 4 vCPUs (Intel Xeon)."]}}